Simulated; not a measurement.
{"formula": "Sn2O3", "space_group": "C2/m", "property": "surface energy and band edges", "of": {"face": "(4 0 -3)", "termination": "O (out of SnO), with Sn (out of SnO) at 0.54 Å and O at 0.72 Å beneath it as cut"}, "method": {"name": "r²SCAN+rVV10 on a slab", "program": "dft"}, "notes": ["The cut isn't flat, but goes round some atoms.", "The cut breaks 3.3 Sn–O (2.12 Å) bonds per nm², for the two new faces together.", "The slab is bare and stoichiometric. A learned potential (PET-OMat) chose its cut and starting positions, from which r²SCAN+rVV10 relaxed it.", "The values leave out spin–orbit coupling.", "The remaining notes are on the crystal's structure and ground state.", "The gap in r²SCAN+rVV10 is typically 20 to 30% too narrow, by our tests."], "caution": "Some of these results are doubtful; see the notes after them.", "values": {"surface_energy_J_per_m2": null, "ionisation_energy_eV": null, "electron_affinity_eV": null}, "structure": {"cell": {"a": 14.534, "b": 3.213, "c": 7.874, "beta": 121.63}, "sites": [["Sn", "4i", 0.1198, 0, 0.359], ["Sn", "4i", 0.3504, 0, 0.1784], ["O", "4i", 0.1342, 0, 0.6418], ["O", "4i", 0.1802, 0, 0.0165], ["O", "4i", 0.4898, 0, 0.7292]], "relaxed_in": "r²SCAN+rVV10", "starting_structure": "a calculated one from the Alexandria database", "slab": {"atoms": 50, "thickness_A": 12.8, "surface_cell": {"a": 3.21, "b": 19.13, "gamma": 85.2}}}, "ground_state": {"method": "r²SCAN+rVV10", "program": "dft", "energy_above_hull_meV_per_atom": 122, "magnetic_order": "none"}, "notes_on_the_results": {"notes": ["More than 3.5 Å below the face, neighbouring atoms move 0.5 Å against each other as the slab relaxes, so it may no longer be a piece of this crystal. So its figures are unreliable, and none is given as a value.", "The remaining notes are on the crystal's structure and ground state.", "Another structure of this formula, one from OQMD in space group R-3, lies 37 meV per atom below the crystal."], "on_the_method": {"known_error": "None applies, since it gives no value."}}, "run_times": {"this_property": ["The learned potential PET-OMat, first guess at the structure, which DFT may not use (10 atoms): 11 s on 4 vCPUs (Intel Xeon).", "The learned potential PET-OMat, screening and relaxations of candidate slabs, 3 runs (at most 128 atoms): from 65 s (1 face) to 3.5 min (13 faces) on 16 vCPUs (AMD EPYC), summing to 6.0 min.", "r²SCAN+rVV10 relaxation in a fixed cell, 5 runs (cell with vacuum): from 12 s (20 atoms, 15 k-points, 4 steps) to 2.1 min (50 atoms, 5 k-points, 11 steps) on 16 vCPUs (Intel Xeon), summing to 4.0 min.", "r²SCAN+rVV10 single point, 6 runs: from 14 s (10 atoms, 98 k-points) to 36 s (30 atoms, 4 k-points, cell with vacuum) on 4 vCPUs (Intel Xeon), summing to 2.5 min.", "r²SCAN+rVV10 single point, 4 runs (cell with vacuum): from 12 s (30 atoms, 14 k-points) to 64 s (50 atoms, 14 k-points) on 16 vCPUs, summing to 1.9 min.", "r²SCAN+rVV10 single point with band energies, 2 runs (cell with vacuum): 30 s (30 atoms, 21 k-points, bands at 31 k-points) and 56 s (50 atoms, 14 k-points, bands at 23 k-points) on 16 vCPUs (Intel Xeon).", "r²SCAN+rVV10 single point with band energies, 2 runs (10 atoms, bands at 1 k-point): 9 s (81 k-points) and 10 s (60 k-points) on 4 vCPUs (Intel Xeon).", "HSE06 single point with band energies (10 atoms, 81 k-points, bands at 5 k-points): 21 s on 16 vCPUs (AMD EPYC).", "HSE06 single point, 2 runs (cell with vacuum): 46 s (20 atoms, 8 k-points) and 63 s (30 atoms, 4 k-points) on 16 vCPUs (Intel Xeon).", "Together these used 4.3 vCPU-hours.", "These runs were for 3 cuts of its faces together."]}}